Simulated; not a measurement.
{"material": "amorphous SiO₂/largely crystalline HfO₂ with an oxide layer of 75% Ca and 25% Sn", "family": "dipole layers between amorphous silica and largely crystalline hafnia", "design": {"dopant": "Sn", "codopant": "Ca", "share": 75}, "added_cations_1e14_per_cm2": {"Ca": 5.44, "Sn": 1.81}, "method": "Learned potentials made this structure. NEP89 quenched the two films, and PET-MAD relaxed them, and then, with every mass set to 25 u, melted the middle of the stack at 5000 K, held it at 3200 K for 4.5 ps, cooled it to 1400 K in 9 ps and then to 100 K, and relaxed it. r²SCAN at 500 eV (PAW, Γ point, dipole correction) then relaxed it for up to 12 steps, towards 0.12 eV/Å. Atoms tagged 0 stayed where the potentials put them, and those tagged 2 moved as one body. The undoped stacks' and crystalline oxides' values were calculated beforehand in the DFT code, with the same PAW files. A threshold shift is the vacuum step of a blank, which is the same stack with a layer of HfO₂, less this stack's.", "check_against_measurements": "This method missed its check: for six elements, differences between mean shifts were 0.32 V off, where 0.25 was allowed and predicting no change gives 0.44. That supports a large change's direction, and not its size. The other quantities are unchecked. No measured shift was compared for Ca. No measured shift was compared for Sn.", "limits": "There is no silicon channel, gate metal or fixed charge, and the layer was put at the interface by hand. The potentials have no explicit long-range electrostatics. PET-MAD's energies favour large dipoles more than r²SCAN's do, so it probably exaggerates differences between layers. The slab's free faces can set its gap. The melt's height is fixed by an assumed volume for each oxide, which the added thickness mostly repeats.", "note": "This is one small glass. Its step scatters from glass to glass by 0.6 to 1.2 V, depending on the layer, so only the mean of many is a prediction. A state's shares are as the DFT code divides it among the atoms, and another division would give other shares.", "zero_of_the_shifts": "The blank only adds HfO₂ to HfO₂, which should shift nothing, yet its vacuum step lies 0.26 ± 0.05 V from that of the stack with no layer, for an unknown cause. So the zero of these shifts is unsure by about that much, and those from the blank were mostly more negative than the measured ones.", "threshold_shift_of_all_cells_V": {"mean": -0.666, "standard_error": 0.08, "cells": 123, "mean_from_the_stack_with_no_layer": -0.394}, "r2SCAN": {"vacuum_step_hafnia_less_silica_eV": -0.418, "slab_gap_eV": 2.813, "highest_filled_state_shares": {"Si": 0.01, "O": 0.94, "Hf": 0.02, "Sn": 0.0, "Ca": 0.02}, "lowest_empty_state_shares": {"Si": 0.03, "O": 0.59, "Hf": 0.04, "Sn": 0.31, "Ca": 0.02}, "threshold_shift_V": -1.001, "largest_force_left_eV_per_angstrom": 0.778, "dopants": {"Ca": {"effective_coordination_number": 4.59, "oxygen_bond_angstrom": 2.342, "share_of_its_oxygens_on_Si": 0.77, "share_of_its_oxygens_on_Hf": 0.41}, "Sn": {"effective_coordination_number": 4.86, "oxygen_bond_angstrom": 2.042, "share_of_its_oxygens_on_Si": 0.38, "share_of_its_oxygens_on_Hf": 0.62}}, "Si_O_Si_bridges": 39, "oxygens_on_one_Si": 18, "O_O_bonds": 0}, "structure_from_the_learned_potentials": {"cell_angstrom": [10.5, 10.5, 29.0], "elements": "Si O O Si Si Si Si O O Si Si O Si O O O O O O Si O O Si O O O O Si O Si O Si O O O O O O Si O O O Si O Si O Si Si O Si O Si Si O O Si O O O O O O O Si O Si O O O O O O O O O Hf Hf Hf O O O Hf O Hf O Hf O Hf Hf Hf O O O Hf O O Hf Hf O O Hf Hf O O O Hf O O Hf O O Hf O O O O O Hf Hf O O Hf O O Hf O O Hf Hf O O O O O O O O O O O Hf O O O O O O O Sn O Ca Ca Ca Ca O Ca O O O O Sn Ca", "tags": "000110000011010101110110011001011111011101001111100011011110010010101010121212222212222122112112112121211122111211212122112212222111211211211122111111111111111111", "positions_angstrom": [[0.76, 0.581, 6.021], [4.452, 4.374, 8.187], [8.65, 3.185, 6.91], [3.001, 7.283, 16.394], [10.039, 4.121, 10.672], [4.683, 7.5, 6.721], [5.706, 1.906, 6.114], [0.191, 9.733, 6.728], [2.17, 0.05, 5.369], [8.631, 1.666, 6.321], [6.522, 7.442, 10.746], [4.978, 7.184, 10.453], [9.533, 9.768, 7.871], [0.08, 2.631, 10.897], [4.379, 6.017, 6.108], [8.802, 4.385, 11.735], [1.183, 1.844, 6.947], [0.986, 10.379, 11.43], [7.218, 6.595, 11.951], [4.74, 4.078, 12.119], [5.341, 3.475, 5.849], [5.785, 10.244, 9.388], [7.403, 4.983, 12.258], [3.704, 10.429, 7.624], [3.813, 7.754, 8.077], [5.401, 0.66, 11.723], [0.628, 5.242, 11.127], [9.352, 4.511, 7.514], [2.787, 3.875, 6.21], [9.995, 3.092, 16.136], [4.206, 8.718, 5.73], [7.73, 1.294, 15.25], [10.196, 10.008, 9.333], [0.21, 4.514, 15.827], [6.655, 7.571, 15.056], [6.232, 4.177, 11.47], [7.197, 1.58, 5.571], [6.744, 8.943, 11.335], [3.621, 3.473, 9.3], [1.725, 7.999, 15.7], [8.646, 0.603, 7.564], [2.54, 6.618, 10.032], [1.56, 3.396, 7.158], [2.054, 3.38, 8.703], [3.63, 7.793, 9.719], [4.49, 5.353, 13.076], [1.307, 6.719, 11.079], [5.306, 1.262, 13.221], [3.24, 9.209, 10.318], [7.62, 7.162, 7.869], [9.89, 1.242, 5.328], [4.726, 0.668, 8.654], [6.575, 0.012, 10.811], [4.637, 2.748, 13.052], [8.622, 8.436, 7.866], [10.416, 9.286, 10.86], [7.3, 6.95, 9.42], [3.839, 1.815, 9.466], [3.735, 4.004, 10.81], [9.582, 4.357, 9.11], [0.354, 4.46, 6.879], [0.252, 7.772, 10.407], [4.675, 0.869, 5.394], [4.265, 4.461, 6.563], [9.319, 9.308, 12.004], [3.661, 10.243, 5.999], [1.673, 7.266, 12.55], [8.454, 5.859, 7.285], [1.89, 3.254, 18.005], [5.608, 1.663, 7.731], [4.347, 0.257, 13.995], [6.298, 7.531, 6.982], [4.106, 8.437, 16.694], [6.518, 1.539, 23.67], [6.99, 10.012, 18.671], [5.08, 1.538, 22.144], [6.103, 1.459, 18.404], [10.336, 5.033, 22.14], [6.192, 10.286, 21.857], [8.963, 5.032, 23.608], [3.666, 6.793, 21.664], [10.33, 1.537, 22.141], [2.208, 5.045, 19.731], [5.078, 8.539, 22.15], [3.664, 10.291, 21.661], [7.665, 10.286, 23.242], [8.924, 3.277, 21.656], [3.358, 6.722, 19.573], [7.668, 6.785, 23.242], [7.669, 3.282, 23.24], [9.698, 0.091, 17.78], [4.929, 6.636, 18.26], [3.707, 8.543, 23.622], [0.85, 4.975, 18.128], [6.664, 5.381, 16.444], [8.918, 6.787, 21.657], [3.283, 10.194, 19.576], [8.768, 10.368, 19.506], [1.266, 8.538, 23.669], [10.099, 5.039, 19.892], [2.415, 6.787, 23.246], [8.603, 3.286, 19.534], [6.201, 3.286, 21.848], [10.08, 1.587, 19.943], [8.828, 0.101, 14.927], [3.35, 3.218, 19.55], [0.952, 3.285, 21.849], [6.524, 5.033, 23.669], [0.776, 1.471, 18.189], [7.195, 3.202, 18.101], [3.728, 6.15, 15.471], [2.417, 3.285, 23.243], [4.691, 3.203, 18.031], [2.358, 8.454, 19.624], [0.944, 6.787, 21.856], [4.892, 8.588, 19.965], [0.942, 10.288, 21.855], [8.831, 6.714, 19.491], [2.413, 10.288, 23.246], [8.959, 8.537, 23.612], [1.726, 10.377, 17.427], [5.632, 8.592, 18.107], [3.708, 1.538, 23.618], [3.674, 3.284, 21.66], [5.94, 4.808, 18.328], [6.193, 6.788, 21.858], [1.272, 5.035, 23.669], [10.329, 8.538, 22.142], [5.084, 5.035, 22.145], [7.481, 7.551, 18.082], [9.831, 3.272, 17.834], [9.623, 8.526, 19.96], [8.915, 10.288, 21.655], [4.745, 4.899, 20.051], [4.784, 1.566, 20.055], [6.519, 8.536, 23.672], [2.242, 1.404, 19.672], [7.502, 5.145, 19.64], [1.266, 1.541, 23.67], [7.571, 1.572, 19.877], [0.23, 9.856, 15.865], [1.384, 10.3, 14.465], [3.712, 5.036, 23.614], [8.958, 1.532, 23.615], [7.878, 0.864, 10.857], [7.207, 4.943, 13.861], [8.605, 2.704, 15.384], [2.301, 6.43, 17.652], [8.162, 6.836, 16.306], [4.559, 10.492, 18.014], [3.404, 0.0, 15.936], [1.414, 1.19, 9.748], [2.678, 9.49, 12.625], [0.795, 6.426, 14.428], [6.689, 1.07, 16.444], [9.494, 1.145, 12.315], [9.667, 6.251, 17.666], [6.849, 1.37, 13.837], [0.43, 1.766, 16.108], [9.503, 7.872, 15.231], [5.574, 5.875, 14.707], [7.95, 8.772, 13.563]]}, "structure_after_r2SCAN": {"cell_angstrom": [10.5, 10.5, 29.0], "elements": "Si O O Si Si Si Si O O Si Si O Si O O O O O O Si O O Si O O O O Si O Si O Si O O O O O O Si O O O Si O Si O Si Si O Si O Si Si O O Si O O O O O O O Si O Si O O O O O O O O O Hf Hf Hf O O O Hf O Hf O Hf O Hf Hf Hf O O O Hf O O Hf Hf O O Hf Hf O O O Hf O O Hf O O Hf O O O O O Hf Hf O O Hf O O Hf O O Hf Hf O O O O O O O O O O O Hf O O O O O O O Sn O Ca Ca Ca Ca O Ca O O O O Sn Ca", "tags": "000110000011010101110110011001011111011101001111100011011110010010101010121212222212222122112112112121211122111211212122112212222111211211211122111111111111111111", "positions_angstrom": [[0.76, 0.581, 6.021], [4.452, 4.374, 8.187], [8.65, 3.185, 6.91], [2.3, 6.746, 16.15], [10.03, 3.986, 10.642], [4.683, 7.5, 6.721], [5.706, 1.906, 6.114], [0.191, 9.733, 6.728], [2.17, 0.05, 5.369], [8.631, 1.666, 6.321], [6.381, 7.334, 10.692], [4.854, 7.026, 10.4], [9.533, 9.768, 7.871], [-0.095, 2.446, 10.869], [4.379, 6.017, 6.108], [8.932, 4.518, 11.779], [1.183, 1.844, 6.947], [0.798, 10.155, 11.481], [7.044, 6.475, 11.892], [4.851, 3.863, 12.146], [5.341, 3.475, 5.849], [5.744, 10.133, 9.285], [7.514, 4.975, 12.4], [3.704, 10.429, 7.624], [3.813, 7.754, 8.077], [5.196, 0.619, 11.501], [0.763, 4.97, 11.034], [9.352, 4.511, 7.514], [2.787, 3.875, 6.21], [9.761, 2.426, 15.826], [4.206, 8.718, 5.73], [7.486, 0.75, 14.977], [10.192, 9.9, 9.334], [0.017, 3.827, 15.526], [5.998, 7.262, 15.366], [6.457, 3.851, 11.836], [7.197, 1.58, 5.571], [6.487, 8.832, 11.332], [3.629, 3.452, 9.28], [0.926, 7.339, 15.572], [8.646, 0.603, 7.564], [2.47, 6.477, 9.878], [1.56, 3.396, 7.158], [2.054, 3.38, 8.703], [3.535, 7.692, 9.672], [4.621, 5.221, 12.98], [1.267, 6.514, 10.959], [5.06, 1.005, 13.058], [3.089, 9.07, 10.314], [7.62, 7.162, 7.869], [9.89, 1.242, 5.328], [4.726, 0.668, 8.654], [6.441, -0.115, 10.752], [4.502, 2.557, 13.053], [8.622, 8.436, 7.866], [10.284, 9.057, 10.816], [7.248, 6.934, 9.403], [3.805, 1.789, 9.441], [3.951, 3.939, 10.777], [9.582, 4.357, 9.11], [0.354, 4.46, 6.879], [0.174, 7.558, 10.32], [4.675, 0.869, 5.394], [4.265, 4.461, 6.563], [9.097, 8.992, 11.867], [3.661, 10.243, 5.999], [1.574, 6.997, 12.452], [8.454, 5.859, 7.285], [1.517, 2.542, 17.67], [5.608, 1.663, 7.731], [4.051, 0.011, 13.764], [6.298, 7.531, 6.982], [3.433, 7.858, 16.396], [6.045, 0.801, 23.292], [6.61, 9.234, 18.24], [4.607, 0.8, 21.766], [5.72, 0.753, 18.057], [9.862, 4.296, 21.762], [5.719, 9.549, 21.479], [8.49, 4.294, 23.23], [3.193, 6.056, 21.286], [9.857, 0.8, 21.763], [1.807, 4.339, 19.381], [4.604, 7.802, 21.772], [3.191, 9.553, 21.283], [7.192, 9.549, 22.864], [8.451, 2.54, 21.278], [2.947, 6.054, 19.194], [7.195, 6.048, 22.864], [7.195, 2.545, 22.862], [9.361, -0.627, 17.441], [4.438, 5.899, 17.715], [3.234, 7.805, 23.244], [0.448, 4.27, 17.802], [6.139, 4.604, 16.054], [8.445, 6.05, 21.279], [2.847, 9.464, 19.134], [8.346, 9.612, 19.128], [0.793, 7.8, 23.291], [9.673, 4.306, 19.523], [1.942, 6.05, 22.868], [8.192, 2.57, 19.177], [5.728, 2.548, 21.47], [9.638, 0.863, 19.598], [8.589, -0.415, 14.612], [2.951, 2.518, 19.19], [0.478, 2.548, 21.471], [6.05, 4.296, 23.292], [0.401, 0.788, 17.943], [6.81, 2.523, 17.744], [2.929, 5.662, 15.088], [1.944, 2.548, 22.865], [4.309, 2.51, 17.672], [1.9, 7.749, 19.329], [0.471, 6.05, 21.478], [4.439, 7.826, 19.495], [0.469, 9.551, 21.477], [8.381, 5.963, 19.128], [1.94, 9.551, 22.868], [8.486, 7.8, 23.234], [1.438, 9.711, 17.283], [5.224, 7.87, 17.572], [3.235, 0.8, 23.24], [3.2, 2.546, 21.282], [5.554, 4.12, 18.018], [5.72, 6.051, 21.48], [0.798, 4.297, 23.291], [9.856, 7.801, 21.764], [4.611, 4.297, 21.767], [7.011, 6.679, 17.778], [9.476, 2.554, 17.493], [9.177, 7.778, 19.579], [8.441, 9.551, 21.277], [4.325, 4.223, 19.667], [4.375, 0.839, 19.672], [6.046, 7.799, 23.294], [1.841, 0.72, 19.407], [7.082, 4.388, 19.365], [0.793, 0.803, 23.292], [7.161, 0.828, 19.491], [-0.148, 9.162, 15.613], [1.21, 9.666, 14.373], [3.239, 4.299, 23.236], [8.485, 0.795, 23.237], [7.776, 0.673, 10.796], [7.575, 5.234, 13.999], [8.369, 2.155, 15.015], [1.779, 5.803, 17.39], [7.768, 6.108, 15.91], [4.226, 9.82, 17.603], [2.984, -0.319, 15.7], [1.426, 1.005, 9.871], [2.491, 9.149, 12.577], [0.399, 5.775, 14.04], [6.434, 0.443, 16.121], [9.334, 0.853, 12.297], [9.192, 5.44, 17.268], [6.616, 0.903, 13.586], [0.129, 1.058, 15.814], [8.987, 7.355, 14.962], [4.906, 5.634, 14.877], [7.651, 8.338, 13.406]]}, "run_times": ["melt and quench of 2 cells with the learned potential PET-MAD, 64 runs (162 atoms): 1,901 to 6,134 s each on 4 vCPUs (AMD EPYC, Intel Xeon).", "r²SCAN relaxation, 128 runs (162 atoms): 123 to 1,045 s each on 16 vCPUs (AMD EPYC, Intel Xeon).", "HSE06 single point, 4 runs (162 atoms): 644 to 1,051 s each on 16 vCPUs (Intel Xeon)."]}